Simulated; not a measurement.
{"formula": "Y8As3PSe4", "space_group": "R-3m", "property": "orbital make-up of the electronic states", "method": {"name": "r²SCAN, with Löwdin's projections of the states", "program": "our DFT code", "known_error": "In our tests on 61 crystals, our DFT code and VASP agreed within 0.05 eV on a centre and 1 point on a share nine times in ten, but another choice of orbitals often changes a share by 10 to 60% of itself, and typically moves a centre by 0.1 eV, or by 0.3 for an early metal's d and 0.7 for a metal's p."}, "notes": ["Our DFT code projects the states on free atoms' orbitals, made orthogonal by Löwdin's method, and our own script averages over energy, so counts and shares are approximate.", "A shell's centre is the mean energy of the middle 80% of its filled states, over all its element's atoms, and its marks are the means around their 10% and 90% points. Its count includes its share of the bonds, so a formally empty shell has one too.", "Energies are from the Fermi level, and states are counted down to −17 eV. A shell may have gaps between its marks, so its centre is a mean and needn't be a level. Weight in a distant band can pull a mark far out, and the centre too.", "Densities of states are of both spins, and are converged to about 5%, except beside narrow peaks and in dips. Those at the Fermi level are averaged over about 0.1 eV, so beside a steep edge they take in its tail.", "The rest of the states lies in shells that aren't named, such as most elements' outer s, or in no orbital, as between the atoms. Most metals' empty p shells aren't projected on, so their neighbours' counts and shares take in part of that weight.", "The d shell of Y is wide enough to take in part of the neighbours' states, so its weight in the filled states and at the Fermi level can be too high.", "These states are calculated without spin–orbit coupling, which would split Se 4p."], "values": {"filled_shells": {"Y 4d": {"electrons_per_atom": 2.0, "centre_eV": null, "lower_mark_eV": null, "upper_mark_eV": -0.4}, "As 4s": {"electrons_per_atom": 1.5, "centre_eV": -11.5, "lower_mark_eV": -11.7, "upper_mark_eV": -11.1}, "As 4p": {"electrons_per_atom": 3.9, "centre_eV": -3.35, "lower_mark_eV": -4.7, "upper_mark_eV": -2.6}, "P 3p": {"electrons_per_atom": 4.0, "centre_eV": -3.49, "lower_mark_eV": -4.7, "upper_mark_eV": -2.8}, "Se 4p": {"electrons_per_atom": 4.7, "centre_eV": -4.83, "lower_mark_eV": -5.8, "upper_mark_eV": -3.5}}, "states_at_the_fermi_level_per_eV_per_atom": 0.36, "mean_states_per_eV_per_atom_in_ranges_from_the_fermi_level": {"−1.5 to 0 eV": 0.17, "−0.3 to 0 eV": 0.33, "0 to 0.3 eV": 0.32, "0 to 1.5 eV": 0.5}, "shares_at_the_fermi_level_percent": {"Y 4d": 84, "Se 4p": 6, "As 4p": 4, "P 3p": 1, "the rest": 5}, "states_at_the_fermi_level_per_eV_per_atom_of_its_element": {"Y 4d": 0.6, "As 4s": 0.003, "As 4p": 0.078, "P 3p": 0.061, "Se 4p": 0.081}}, "structure": {"cell": {"a": 8.156, "c": 20.13}, "sites": [["Y", "6c", 0, 0, 0.2456], ["Y", "18h", 0.1639, 0.8361, 0.5778], ["As", "9d", 0.5, 0, 0.5], ["P", "3b", 0, 0, 0.5], ["Se", "3a", 0, 0, 0], ["Se", "9e", 0.5, 0, 0]], "relaxed_in": "r²SCAN", "starting_structure": "a calculated one from the Alexandria database"}, "ground_state": {"method": "r²SCAN", "program": "our DFT code", "energy_above_hull_meV_per_atom": 2, "magnetic_order": "none"}, "notes_on_the_results": {"notes": ["Part of Y 4d lies far down, among the s bands, which pull its lower mark down to −9.9 eV, and can pull its centre too, which comes out at −3.76 eV, so neither is given as a value.", "Within 1.5 eV of the Fermi level the density of states, per eV and atom and averaged over about 0.1 eV, is highest (0.78) at +1.40 eV. Within 1.5 eV of the Fermi level it is lowest (0.012) at the lower end of that range."]}, "run_times": {"this_property": ["Our DFT code, r²SCAN single point with density of states (16 atoms, 6×6×6 k-mesh, 10×10×10 k-mesh for the density of states): 43 s on 16 vCPUs (AMD EPYC)."]}}